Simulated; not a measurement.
{"formula": "Na3TbEr2O6", "space_group": "C2/m", "property": "orbital make-up of the electronic states", "method": {"name": "r²SCAN, with Löwdin's projections of the states", "program": "our DFT code", "known_error": "In our tests on 61 crystals, our DFT code and VASP agreed within 0.05 eV on a centre and 1 point on a share nine times in ten, but another choice of orbitals often changes a share by 10 to 60% of itself, and typically moves a centre by 0.1 eV, or by 0.3 for an early metal's d and 0.7 for a metal's p."}, "notes": ["Our DFT code projects the states on free atoms' orbitals, made orthogonal by Löwdin's method, and our own script averages over energy, so counts and shares are approximate.", "A shell's centre is the mean energy of the middle 80% of its filled states, over all its element's atoms, and its marks are the means around their 10% and 90% points. Its count includes its share of the bonds, so a formally empty shell has one too.", "What a shell has below the lowest energy that is counted, as in the 2s bands of N, O and F, is left out, so its count can be short.", "Energies are from the valence-band top, and states are counted down to −12 eV. A shell may have gaps between its marks, so its centre is a mean and needn't be a level. Weight in a distant band can pull a mark far out, and the centre too.", "The shares of the highest filled and the lowest empty state are means over any states that are degenerate with them. Those within 0.3 eV can differ, since a flatter band nearby can outweigh that state.", "The d shells of Tb and Er are wide enough to take in part of the neighbours' states, so their weight in the filled states can be too high.", "The remaining notes are on the crystal's structure and ground state.", "Tb and Er are calculated as trivalent, with their 4f electrons held in the core, so those moments and levels are left out. Their PAW files are pslibrary's, regenerated with an added f projector that was set by agreement with VASP.", "Tb's filled 4f level can really lie above the anions' bands, and narrow the gap greatly.", "The gap in r²SCAN is usually too narrow, unless a real 4f level lies inside it."], "caution": "Some of these results are doubtful; see the notes after them.", "structure": {"cell": {"a": 5.853, "b": 10.139, "c": 5.826, "beta": 109.56}, "sites": [["Na", "2a", 0, 0, 0], ["Na", "4g", 0, 0.3317, 0], ["Tb", "2d", 0, 0.5, 0.5], ["Er", "4h", 0, 0.1666, 0.5], ["O", "4i", 0.2328, 0, 0.7125], ["O", "8j", 0.2396, 0.331, 0.7119]], "relaxed_in": "r²SCAN", "starting_structure": "a calculated one from the Alexandria database"}, "values": {"filled_shells": {"Tb 5d": {"electrons_per_atom": 1.3, "centre_eV": -1.79, "lower_mark_eV": -2.6, "upper_mark_eV": -0.8}, "Er 5d": {"electrons_per_atom": 1.3, "centre_eV": -1.77, "lower_mark_eV": -2.6, "upper_mark_eV": -0.8}, "O 2p": {"electrons_per_atom": 5.0, "centre_eV": -1.16, "lower_mark_eV": -2.3, "upper_mark_eV": -0.2}}, "shares_within_0.3_eV_of_the_valence_band_top_percent": {"O 2p": 96, "Er 5d": 1, "the rest": 3}, "shares_within_0.3_eV_of_the_conduction_band_bottom_percent": {"Er 5d": 29, "Tb 5d": 20, "O 2p": 9, "the rest": 43}, "shares_of_the_highest_filled_state_percent": {"O 2p": 98, "the rest": 2}, "shares_of_the_lowest_empty_state_percent": {"O 2p": 2, "Tb 5d": 1, "Er 5d": 1, "the rest": 96}}, "ground_state": {"method": "r²SCAN", "program": "our DFT code", "energy_above_hull_meV_per_atom": 10, "magnetic_order_without_4f_moments": "none"}, "notes_on_the_results": {"notes": ["The rest of the states lies in shells that aren't named, such as most elements' outer s, or in no orbital, as between the atoms. At the conduction-band bottom it is so large that the named shells are a poor description. Most metals' empty p shells aren't projected on, so their neighbours' counts and shares take in part of that weight."]}, "run_times": {"this_property": ["Our DFT code, r²SCAN single point with density of states (12 atoms, 5×5×5 k-mesh, 1,440-point k-mesh for the density of states): 43 s on 16 vCPUs (Intel Xeon)."]}}